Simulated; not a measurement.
{"formula": "K2GeSe3", "space_group": "P-1", "property": "band gap under pressure", "method": {"name": "r²SCAN+rVV10, from cells of slightly less and more volume with the shape and atoms relaxed, at 0 K", "program": "dft", "known_error": "In our tests of r²SCAN on nine mostly stiff crystals without moments, the gap's dE/d ln V was on average 1.0 eV from the measured one and its dE/dP 7 meV per GPa, though a soft crystal's error per GPa can be many times that."}, "notes": ["The remaining notes are on the crystal's structure and ground state.", "The gap in r²SCAN+rVV10 is typically 20 to 30% too narrow, by our tests."], "caution": "Some of these results are doubtful; see the notes after them.", "values": {"gap_slope_with_pressure_meV_per_GPa": -2.8, "gap_slope_with_log_volume_eV": 0.05, "least_direct_gap_slope_with_log_volume_eV": -0.34, "hydrostatic_bulk_modulus_GPa": 17.7}, "structure": {"cell": {"a": 6.811, "b": 7.371, "c": 8.497, "alpha": 74.47, "beta": 72.64, "gamma": 66.77}, "sites": [["K", "2i", 0.1004, 0.2023, 0.1176], ["K", "2i", 0.3563, 0.5368, 0.3146], ["Ge", "2i", 0.3594, 0.0596, 0.6872], ["Se", "2i", 0.1564, 0.3874, 0.716], ["Se", "2i", 0.2761, 0.9552, 0.4705], ["Se", "2i", 0.3708, 0.8132, 0.921]], "relaxed_in": "r²SCAN+rVV10", "starting_structure": "a calculated one from the Materials Project"}, "ground_state": {"method": "r²SCAN+rVV10", "program": "dft", "energy_above_hull_meV_per_atom": 0, "band_gap_eV": 2.03, "magnetic_order": "none"}, "notes_on_the_results": {"notes": ["With 2% less and more volume (steps of 0.02 in ln V), and the shape and atoms relaxed, the pressure changes by +0.37 and −0.34 GPa, which is a bulk modulus of 17.7 GPa. Each 1% of volume changes a by 0.36%, b by 0.39% and c by 0.29%, and the angles too.", "The r²SCAN+rVV10 gap changes by −1 meV when squeezed and by +1 meV when stretched, so dE/d ln V is 0.05 eV and dE/dP is −2.8 meV per GPa.", "The least direct gap changes by +5 meV when squeezed and by −8 meV when stretched, so its dE/d ln V is −0.34 eV and its dE/dP is 19.1 meV per GPa.", "A slope of under 1 eV in the volume is within the method's error, so even its sign is unsure."]}, "run_times": {"this_property": ["r²SCAN+rVV10 relaxation in a fixed cell, 9 runs (12 atoms, 120 k-points): from 17 s (1 step) to 47 s (6 steps) on 16 vCPUs (AMD EPYC), summing to 4.4 min.", "r²SCAN+rVV10 single point with band energies, 3 runs (12 atoms, 36 k-points, bands at 81 k-points): 11 to 14 s each on 16 vCPUs (AMD EPYC), summing to 36 s.", "Together these used 80 vCPU-minutes."]}}